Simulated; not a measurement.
{"formula": "BPO4", "space_group": "I-4", "property": "the electronic permittivity and Born charges in a chosen functional, on the same structure", "method": {"name": "the electrons' response, starting from the crystal as relaxed in r²SCAN", "program": "our DFT code", "settings": {"functional": "r2scan"}, "run_in": "r²SCAN", "as_run": ["Our DFT code calculated the response to a field by perturbation theory in r²SCAN, on the structure from r²SCAN."], "by_quantity": ["birefringence: r²SCAN, on the structure from r²SCAN, of the electrons alone, at long wavelengths; in size", "electronic permittivity: r²SCAN, on the structure from r²SCAN", "refractive index: r²SCAN, on the structure from r²SCAN, of the electrons alone, at long wavelengths"], "in_general": "Perturbation theory in the chosen functional, with no U, gives the electrons' response to a uniform field, with local fields and exchange and correlation. The structure and magnetic order stay the ground state's, so a difference between functionals is the electrons' alone. Against about 20 crystals' measurements, the mean permittivity in PBEsol was typically 10% high, in r²SCAN 4% high and in HSE06 2% off, more at narrow gaps. Our DFT code, or in a repeat VASP, gives the permittivity and the Born charges, and our own scripts impose the crystal's symmetry and the charges' sum rule, and take square roots for the indices."}, "notes": ["Our DFT code calculated the response to a field by perturbation theory in r²SCAN, on the structure from r²SCAN."], "structure": {"cell": {"a": 4.352, "c": 6.659}, "sites": [["B", "2a", 0, 0, 0], ["P", "2c", 0, 0.5, 0.25], ["O", "8g", 0.1387, 0.2414, 0.1231]], "relaxed_in": "r²SCAN", "starting_structure": "a measured one from the Crystallography Open Database"}, "values": {"electronic_permittivity_in_r²SCAN": 2.53, "refractive_index_in_r²SCAN": 1.59, "birefringence_in_r²SCAN": 0.006}, "notes_on_the_results": {"notes": ["Electronic permittivity ε∞, with the ions held: 2.52 in the plane of a and b and 2.54 along c, with a mean of 2.53. Well below the gap and above the vibrations, the mean gives a refractive index of 1.590, and the birefringence is 0.006, with the higher index for a field along c.", "Born charges in e, as means over directions: B +2.78, P +3.76, O −1.64 (principal values −2.85, −1.09 and −0.97)."]}, "run_times": {"this_calculation": ["Our DFT code, r²SCAN single point (6 atoms, 144 k-points): 2 s on 4 vCPUs (AMD EPYC).", "Our DFT code, r²SCAN DFPT permittivity and Born charges with their ground state (6 atoms, 144 k-points): 19 s on 4 vCPUs (AMD EPYC).", "Together these used 84 vCPU-seconds."]}}